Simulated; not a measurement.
{"formula": "CsNb(PO4)2", "space_group": "C2/m", "property": "refractive index and optical absorption", "method": {"name": "r²SCAN by independent particles, moved to HSE06's gap, without excitons, local fields, phonons or spin–orbit coupling", "program": "dft", "known_error": "In our tests on 54 crystals with direct gaps over 1.2 eV, it missed the refractive index measured below the gap by 3% on average, while Abbe numbers were about a quarter too high, and absorption near the edge was often only half the measured."}, "notes": ["The onsets share the error of HSE06's gap. In our tests on 35 oxides of early transition metals to which it gave over 4 eV, HSE06's gap was always wider than the measured one, mostly an edge of absorption, by 1.0 eV on average.", "Coordinates of k are in the reciprocal axes of the conventional cell.", "The remaining notes are on the crystal's structure and ground state.", "In a wide-gap oxide of Ti, V, Nb, Ta, Mo or W, the gap in r²SCAN is typically 0 to 15% below the measured edge of absorption, by our tests."], "values": {"refractive_index_at_long_wavelengths": 1.73, "electronic_permittivity": 2.98, "refractive_index_at_589_nm": 1.77, "refractive_index_at_589_nm_by_polarisation": {"at 25° from c": 1.75, "along b": 1.76, "at 28° from a": 1.79}, "birefringence_at_long_wavelengths": 0.033, "birefringence_at_589_nm": 0.042, "abbe_number": 24, "onset_of_direct_absorption_at_1_per_μm_eV": 4.43, "onset_above_band_gap_eV": 0.17, "onset_of_direct_absorption_at_10_per_μm_eV": 4.59, "direct_absorption_at_589_nm_per_μm": 0, "efficiency_of_an_ideal_solar_cell_0.5_μm_thick_by_direct_absorption_percent": 0.0}, "structure": {"cell": {"a": 8.737, "b": 5.26, "c": 8.863, "beta": 93.48}, "sites": [["Cs", "2a", 0, 0, 0], ["Nb", "2c", 0, 0, 0.5], ["P", "4i", 0.3569, 0, 0.6924], ["O", "4i", 0.2114, 0, 0.5811], ["O", "4i", 0.322, 0, 0.8535], ["O", "8j", 0.0482, 0.264, 0.3517]], "relaxed_in": "r²SCAN", "starting_structure": "a measured one from the Crystallography Open Database"}, "ground_state": {"method": "r²SCAN", "program": "dft", "energy_above_hull_meV_per_atom": 0, "magnetic_order": "none"}, "notes_on_the_results": {"notes": ["Every transition is moved up by 1.08 eV, which makes the least direct gap 4.35 eV, as in HSE06. The band gap in HSE06 is 4.26 eV, and without phonons nothing is absorbed between the two.", "The transition across r²SCAN's least direct gap, at the zone-boundary point k = (0, 0, 0.5), is forbidden or nearly so: its Kane energy 2|p|²/m is under 0.01 eV. The first transition at that point whose mean Kane energy is 1 eV or more lies 0.33 eV higher.", "The polarisations' onsets lie close together: their spread, from where one reaches 1 per μm to where all do, is 0.07 eV.", "Up to 11 eV, the mean ε₂, smoothed, has peaks of 3.2 at 5.3 eV, 2.0 at 6.3 eV, 0.98 at 8.0 eV and 2.5 at 10.6 eV."]}, "run_times": {"this_property": ["HSE06 single point with band energies (12 atoms, 30 k-points, bands at 5 k-points): 13 s on 16 vCPUs (AMD EPYC).", "r²SCAN single point with independent-particle optics, 2 runs (12 atoms, 96 k-points): 13 s (1 k-point for the optics, 26 empty bands) and 3.4 min (47 empty bands) on 4 vCPUs (AMD EPYC).", "Together these used 18 vCPU-minutes."]}}